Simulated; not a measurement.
{"formula": "Zn2(HPO3)2·5H2O", "space_group": "P-1", "property": "Seebeck coefficient against doping and temperature", "of": {"carriers": "electrons"}, "method": {"name": "Boltzmann equation at a constant relaxation time, on HSE06's bands with spin–orbit coupling, as our own script fitted them to its levels and r²SCAN's", "program": "The DFT code and BoltzTraP2 26.3.1", "known_error": "In our only tests with gaps over 1 eV in r²SCAN, on three oxides and TiCoSb, whose gaps reach 2.2 eV, it fell short of all 14 measured coefficients, typically by a third."}, "notes": ["BoltzTraP2 interpolated the bands from 133 k-points that symmetry leaves distinct, and misses further points near the edges by about 2 meV.", "Each mass is that of one parabolic band with as many electrons and the same conductivity or Seebeck coefficient.", "The values without an axis are for grains of all orientations side by side. In so low a symmetry the axes are the conductivity's principal ones, which are found anew at each doping and temperature.", "While one sign of carrier conducts, the coefficient depends on how the relaxation time changes with energy, and not on its length. The second set of values has scattering in proportion to the density of states, which in doped crystals missed measurements by more, nearly always falling short, and sometimes had the wrong sign.", "The highest power factor is sought among the dopings of 10¹⁷ to 10²¹ per cm³ that give the coefficient the carriers' own sign, and leave the Fermi level within 0.5 eV of the gap.", "Doping only moves the Fermi level in the static crystal's bands, which is crude at 10²¹ per cm³. Phonon drag and polarons are left out, and whether the crystal can be so doped or so heated isn't calculated.", "The remaining notes are on the crystal's structure and ground state.", "The gap in r²SCAN is typically 20 to 30% too narrow, by our tests."], "caution": "Some of these results are doubtful; see the notes after them.", "structure": {"cell": {"a": 7.474, "b": 7.585, "c": 9.42, "alpha": 88.95, "beta": 89.93, "gamma": 85.75}, "sites": [["Zn", "1a", 0, 0, 0], ["Zn", "1h", 0.5, 0.5, 0.5], ["Zn", "2i", -0.0023, 0.4998, 0.2496], ["H", "2i", 0.0393, 0.0843, 0.2595], ["H", "2i", 0.0301, 0.879, 0.2728], ["H", "2i", 0.2316, 0.1124, 0.4813], ["H", "2i", 0.2397, 0.2333, 0.9475], ["H", "2i", 0.2443, 0.7376, 0.6046], ["H", "2i", 0.3399, 0.0556, 0.9004], ["H", "2i", 0.4036, 0.6623, 0.978], ["H", "2i", 0.4052, 0.398, 0.7613], ["H", "2i", 0.3877, 0.0493, 0.1619], ["H", "2i", 0.387, 0.6015, 0.2489], ["H", "2i", 0.425, 0.8116, 0.658], ["H", "2i", 0.468, 0.9044, 0.2663], ["P", "2i", 0.1375, 0.2794, 0.4864], ["P", "2i", 0.2287, 0.6061, 0.9872], ["O", "2i", 0.0053, 0.7187, 0.6333], ["O", "2i", 0.0535, 0.2892, 0.6344], ["O", "2i", 0.0779, 0.9731, 0.2139], ["O", "2i", 0.094, 0.7562, 0.9479], ["O", "2i", 0.2184, 0.4587, 0.8767], ["O", "2i", 0.2137, 0.5341, 0.1395], ["O", "2i", 0.2586, 0.1076, 0.9733], ["O", "2i", 0.2601, 0.424, 0.4538], ["O", "2i", 0.3741, 0.7319, 0.5915], ["O", "2i", 0.4917, 0.0175, 0.2218], ["O", "2i", 0.4921, 0.6436, 0.2971]], "relaxed_in": "r²SCAN", "starting_structure": "a measured one from the Crystallography Open Database"}, "values": {"net_doping_per_cm3": [1e+18, 1e+19, 1e+20, 1e+21], "seebeck_coefficient_microvolt_per_K": {"300 K": [-497, -301, -127, -31], "600 K": [-591, -394, -206, -52], "900 K": [-641, -443, -249, -70]}, "seebeck_coefficient_with_scattering_by_density_of_states_microvolt_per_K": {"300 K": [-445, -251, -86, -14], "600 K": [-535, -338, -153, -23], "900 K": [-586, -389, -197, -36]}, "seebeck_coefficient_by_axis_microvolt_per_K": {"best conducting": {"300 K": [-497, -302, -128, -35], "600 K": [-596, -398, -211, -56], "900 K": [-648, -450, -256, -74]}, "second": {"300 K": [-499, -304, -129, -36], "600 K": [-594, -397, -209, -59], "900 K": [-646, -448, -254, -74]}, "third": {"300 K": [-494, -298, -123, -10], "600 K": [-580, -382, -191, -27], "900 K": [-622, -424, -229, -48]}}, "conductivity_over_relaxation_time_1e18_per_ohm_m_s": {"300 K": [0.027, 0.26, 2.5, 21], "600 K": [0.025, 0.25, 2.4, 19], "900 K": [0.023, 0.22, 2.2, 17]}, "conductivity_over_relaxation_time_by_axis_1e18_per_ohm_m_s": {"best conducting": {"300 K": [0.031, 0.31, 3.0, 28], "600 K": [0.029, 0.29, 2.9, 26], "900 K": [0.028, 0.28, 2.7, 23]}, "second": {"300 K": [0.028, 0.28, 2.7, 24], "600 K": [0.027, 0.27, 2.6, 22], "900 K": [0.025, 0.25, 2.4, 20]}, "third": {"300 K": [0.02, 0.2, 1.9, 11], "600 K": [0.018, 0.18, 1.7, 9.7], "900 K": [0.015, 0.15, 1.4, 8.7]}}, "fermi_level_above_the_conduction_band_bottom_eV": {"300 K": [-0.08, -0.02, 0.06, 0.3], "600 K": [-0.23, -0.11, 0.03, 0.29], "900 K": [-0.39, -0.21, -0.02, 0.27]}, "conductivity_mass_in_electron_masses": {"300 K": [1.1, 1.1, 1.1, 1.4], "600 K": [1.1, 1.1, 1.2, 1.5], "900 K": [1.2, 1.3, 1.3, 1.6]}, "seebeck_mass_in_electron_masses": {"300 K": [1.0, 1.0, 1.0, 1.0], "600 K": [1.1, 1.1, 1.1, 0.88], "900 K": [1.0, 1.0, 1.0, 0.8]}, "highest_power_factor_over_relaxation_time_1e10_W_per_m_K2_s": {"300 K": 4.1, "600 K": 11, "900 K": 16}, "doping_at_that_power_factor_per_cm3": {"300 K": 1e+20, "600 K": 3e+20, "900 K": 3e+20}, "seebeck_coefficient_at_that_power_factor_microvolt_per_K": {"300 K": -127, "600 K": -140, "900 K": -167}, "gap_of_these_bands_eV": 7.07}, "ground_state": {"method": "r²SCAN", "program": "dft", "energy_above_hull_meV_per_atom": 10, "magnetic_order": "none"}, "notes_on_the_results": {"notes": ["The bands are r²SCAN's, corrected by a fit to HSE06's own levels at 48 k-points. Near the edges the fit misses a point that is left out of it by about 14 meV, on average.", "The bands have a gap of 7.07 eV, against a gap of 5.74 eV in r²SCAN with spin–orbit coupling.", "Within 0.3 eV of their bottom, the conduction bands have minima at Γ (one valley). Near the valence band's top the fit misses one of HSE06's own levels by 98 meV."]}, "run_times": {"this_property": ["r²SCAN+SOC single point with band energies, 5 runs (54 atoms, 3×3×3 k-mesh): from 32 s (bands at 6 k-points) to 84 s (bands at 49 k-points) on 16 vCPUs (Intel Xeon), summing to 5.4 min.", "Gaussian-process model of a hybrid's correction to the bands, 4 runs: 1 to 2 s each on 4 vCPUs (AMD EPYC), summing to 6 s.", "HSE06+SOC single point with band energies, 7 runs (54 atoms, 8 k-points, bands at 6 k-points, light settings): 89 s to 4.9 min each on 32 vCPUs (Intel Xeon), summing to 17 min.", "BoltzTraP2, band interpolation and Boltzmann transport (54 atoms, 20 bands, 133 irreducible k-points): 4 s on 4 vCPUs (AMD EPYC).", "BoltzTraP2, band interpolation and search for valleys (54 atoms, 20 bands, 133 irreducible k-points): 2 s on 4 vCPUs (AMD EPYC).", "Together these used 11 vCPU-hours."]}}